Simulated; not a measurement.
{"formula": "LiSrBS3", "space_group": "Pnma", "property": "infrared spectrum", "method": {"name": "r²SCAN, from the harmonic vibrations at Γ and the Born charges", "program": "dft", "known_error": "In our tests of r²SCAN on 200 measured infrared and Raman lines of 41 crystals, half of the frequencies were within 1.6% and nine in ten within 7%, soft ones worst, but no intensity was compared with a measurement."}, "notes": ["By symmetry, the optical modes are 9Ag + 6B1g + 9B2g + 6B3g, seen in Raman spectra alone; 11B1u + 8B2u + 11B3u, seen in infrared spectra alone; and 9Au, seen in neither.", "Only a few kinds of bond are examined in naming a mode's motion, so it may also stretch others.", "The lines are at their harmonic, transverse frequencies, and a negative one is imaginary. Stability away from Γ wasn't calculated. Intensities are areas, averaged over directions and for a mole of the formula as it's written. A relative one has the largest as 100, and is null where symmetry forbids the line. Brackets give the direction of the field that is absorbed. Only the main shares of the kinetic energy are given.", "The remaining notes are on the crystal's structure and ground state.", "The gap in r²SCAN is typically 20 to 30% too narrow, by our tests."], "caution": "Some of these results are doubtful; see the notes after them.", "structure": {"cell": {"a": 7.554, "b": 9.118, "c": 7.071}, "sites": [["Li", "4a", 0, 0, 0], ["Sr", "4c", 0.1422, 0.25, 0.4725], ["B", "4c", 0.2135, 0.25, 0.0385], ["S", "4c", 0.023, 0.25, 0.878], ["S", "8d", 0.1969, 0.5793, 0.6321]], "relaxed_in": "r²SCAN", "starting_structure": "a measured one from the Crystallography Open Database"}, "values": {"infrared_active_lines": 30, "strongest_line_cm-1": null, "as_calculated_for_the_unstable_structure": {"strongest_line_cm-1": 813, "its_intensity_km_per_mol": 686, "total_intensity_km_per_mol": 2663, "highest_polar_longitudinal_frequency_cm-1": 868, "lines": [{"frequency_cm-1": -65, "symmetry": "B2u (∥ b)", "relative_intensity": 10, "raman_active": false, "kinetic_energy": "Li 73%, S 19%"}, {"frequency_cm-1": -61, "symmetry": "B3u (∥ a)", "relative_intensity": 4, "raman_active": false, "kinetic_energy": "Li 61%, S 20%, Sr 16%"}, {"frequency_cm-1": -51, "symmetry": "B1u (∥ c)", "relative_intensity": 13, "raman_active": false, "kinetic_energy": "Li 54%, Sr 24%, S 19%"}, {"frequency_cm-1": -19, "symmetry": "Au", "relative_intensity": null, "raman_active": false, "kinetic_energy": "Li 76%, Sr 18%"}, {"frequency_cm-1": 69, "symmetry": "Au", "relative_intensity": null, "raman_active": false, "kinetic_energy": "Sr 52%, S 32%, Li 15%"}, {"frequency_cm-1": 74, "symmetry": "B2g", "relative_intensity": null, "raman_active": true, "kinetic_energy": "Sr 66%, S 30%"}, {"frequency_cm-1": 77, "symmetry": "Ag", "relative_intensity": null, "raman_active": true, "kinetic_energy": "Sr 49%, S 44%"}, {"frequency_cm-1": 79, "symmetry": "B3g", "relative_intensity": null, "raman_active": true, "kinetic_energy": "Sr 91%"}, {"frequency_cm-1": 83, "symmetry": "Ag", "relative_intensity": null, "raman_active": true, "kinetic_energy": "Sr 71%, S 26%"}, {"frequency_cm-1": 91, "symmetry": "B1g", "relative_intensity": null, "raman_active": true, "kinetic_energy": "Sr 93%"}, {"frequency_cm-1": 102, "symmetry": "B1u (∥ c)", "relative_intensity": 4, "raman_active": false, "kinetic_energy": "Li 42%, Sr 29%, S 25%"}, {"frequency_cm-1": 102, "symmetry": "B2g", "relative_intensity": null, "raman_active": true, "kinetic_energy": "Sr 67%, S 29%"}, {"frequency_cm-1": 110, "symmetry": "Au", "relative_intensity": null, "raman_active": false, "kinetic_energy": "S 67%, Sr 19%", "motion": "shifts BS₃ groups"}, {"frequency_cm-1": 115, "symmetry": "B2u (∥ b)", "relative_intensity": 5, "raman_active": false, "kinetic_energy": "Sr 41%, S 37%, Li 18%"}, {"frequency_cm-1": 127, "symmetry": "B3u (∥ a)", "relative_intensity": 7, "raman_active": false, "kinetic_energy": "Sr 77%, Li 16%"}, {"frequency_cm-1": 136, "symmetry": "Au", "relative_intensity": null, "raman_active": false, "kinetic_energy": "S 82%", "motion": "turns BS₃ groups"}, {"frequency_cm-1": 138, "symmetry": "B3g", "relative_intensity": null, "raman_active": true, "kinetic_energy": "S 87%", "motion": "shifts BS₃ groups"}, {"frequency_cm-1": 140, "symmetry": "B1g", "relative_intensity": null, "raman_active": true, "kinetic_energy": "S 100%", "motion": "turns BS₃ groups"}, {"frequency_cm-1": 140, "symmetry": "Ag", "relative_intensity": null, "raman_active": true, "kinetic_energy": "S 49%, Sr 48%"}, {"frequency_cm-1": 145, "symmetry": "B2u (∥ b)", "relative_intensity": 0, "raman_active": false, "kinetic_energy": "S 86%", "motion": "turns BS₃ groups"}, {"frequency_cm-1": 145, "symmetry": "B1u (∥ c)", "relative_intensity": 13, "raman_active": false, "kinetic_energy": "Sr 59%, S 39%"}, {"frequency_cm-1": 146, "symmetry": "B3u (∥ a)", "relative_intensity": 16, "raman_active": false, "kinetic_energy": "Sr 49%, S 41%"}, {"frequency_cm-1": 149, "symmetry": "B2g", "relative_intensity": null, "raman_active": true, "kinetic_energy": "S 48%, Sr 47%"}, {"frequency_cm-1": 151, "symmetry": "Ag", "relative_intensity": null, "raman_active": true, "kinetic_energy": "S 84%"}, {"frequency_cm-1": 152, "symmetry": "B1g", "relative_intensity": null, "raman_active": true, "kinetic_energy": "S 89%", "motion": "turns BS₃ groups"}, {"frequency_cm-1": 152, "symmetry": "B3u (∥ a)", "relative_intensity": 0, "raman_active": false, "kinetic_energy": "S 84%", "motion": "turns BS₃ groups"}, {"frequency_cm-1": 156, "symmetry": "B3g", "relative_intensity": null, "raman_active": true, "kinetic_energy": "S 99%", "motion": "turns BS₃ groups"}, {"frequency_cm-1": 157, "symmetry": "Au", "relative_intensity": null, "raman_active": false, "kinetic_energy": "S 90%", "motion": "turns BS₃ groups"}, {"frequency_cm-1": 160, "symmetry": "B1u (∥ c)", "relative_intensity": 3, "raman_active": false, "kinetic_energy": "S 64%, Sr 31%"}, {"frequency_cm-1": 160, "symmetry": "B1g", "relative_intensity": null, "raman_active": true, "kinetic_energy": "S 89%", "motion": "shifts BS₃ groups"}, {"frequency_cm-1": 168, "symmetry": "B3g", "relative_intensity": null, "raman_active": true, "kinetic_energy": "S 92%", "motion": "turns BS₃ groups"}, {"frequency_cm-1": 169, "symmetry": "B2u (∥ b)", "relative_intensity": 5, "raman_active": false, "kinetic_energy": "S 87%", "motion": "turns BS₃ groups"}, {"frequency_cm-1": 180, "symmetry": "B2g", "relative_intensity": null, "raman_active": true, "kinetic_energy": "S 86%", "motion": "shifts BS₃ groups"}, {"frequency_cm-1": 198, "symmetry": "Ag", "relative_intensity": null, "raman_active": true, "kinetic_energy": "S 78%, Sr 18%"}, {"frequency_cm-1": 198, "symmetry": "B3u (∥ a)", "relative_intensity": 8, "raman_active": false, "kinetic_energy": "S 77%"}, {"frequency_cm-1": 200, "symmetry": "B1u (∥ c)", "relative_intensity": 14, "raman_active": false, "kinetic_energy": "S 82%", "motion": "turns BS₃ groups"}, {"frequency_cm-1": 201, "symmetry": "B2g", "relative_intensity": null, "raman_active": true, "kinetic_energy": "S 88%", "motion": "turns BS₃ groups"}, {"frequency_cm-1": 251, "symmetry": "Au", "relative_intensity": null, "raman_active": false, "kinetic_energy": "S 86%", "motion": "bends BS₃ groups"}, {"frequency_cm-1": 254, "symmetry": "B2u (∥ b)", "relative_intensity": 1, "raman_active": false, "kinetic_energy": "S 86%", "motion": "bends BS₃ groups"}, {"frequency_cm-1": 269, "symmetry": "B3u (∥ a)", "relative_intensity": 12, "raman_active": false, "kinetic_energy": "Li 76%, S 20%"}, {"frequency_cm-1": 271, "symmetry": "B2u (∥ b)", "relative_intensity": 9, "raman_active": false, "kinetic_energy": "Li 94%"}, {"frequency_cm-1": 274, "symmetry": "Au", "relative_intensity": null, "raman_active": false, "kinetic_energy": "Li 91%"}, {"frequency_cm-1": 274, "symmetry": "B1g", "relative_intensity": null, "raman_active": true, "kinetic_energy": "S 98%", "motion": "bends BS₃ groups"}, {"frequency_cm-1": 280, "symmetry": "B1u (∥ c)", "relative_intensity": 0, "raman_active": false, "kinetic_energy": "Li 75%, S 19%"}, {"frequency_cm-1": 285, "symmetry": "B3g", "relative_intensity": null, "raman_active": true, "kinetic_energy": "S 96%", "motion": "bends BS₃ groups"}, {"frequency_cm-1": 301, "symmetry": "Ag", "relative_intensity": null, "raman_active": true, "kinetic_energy": "S 96%", "motion": "bends BS₃ groups"}, {"frequency_cm-1": 302, "symmetry": "B2g", "relative_intensity": null, "raman_active": true, "kinetic_energy": "S 96%", "motion": "bends BS₃ groups"}, {"frequency_cm-1": 309, "symmetry": "B3u (∥ a)", "relative_intensity": 6, "raman_active": false, "kinetic_energy": "S 77%, Li 20%", "motion": "bends BS₃ groups"}, {"frequency_cm-1": 310, "symmetry": "B1u (∥ c)", "relative_intensity": 0, "raman_active": false, "kinetic_energy": "S 79%, Li 19%", "motion": "bends BS₃ groups"}, {"frequency_cm-1": 411, "symmetry": "B1u (∥ c)", "relative_intensity": 0, "raman_active": false, "kinetic_energy": "Li 96%"}, {"frequency_cm-1": 412, "symmetry": "Au", "relative_intensity": null, "raman_active": false, "kinetic_energy": "Li 85%, S 15%"}, {"frequency_cm-1": 413, "symmetry": "B2u (∥ b)", "relative_intensity": 38, "raman_active": false, "kinetic_energy": "Li 84%, S 16%"}, {"frequency_cm-1": 417, "symmetry": "B3u (∥ a)", "relative_intensity": 12, "raman_active": false, "kinetic_energy": "Li 96%"}, {"frequency_cm-1": 448, "symmetry": "B3u (∥ a)", "relative_intensity": 0, "raman_active": false, "kinetic_energy": "S 97%", "motion": "stretches B–S symmetrically"}, {"frequency_cm-1": 448, "symmetry": "B1u (∥ c)", "relative_intensity": 0, "raman_active": false, "kinetic_energy": "S 95%", "motion": "stretches B–S symmetrically"}, {"frequency_cm-1": 450, "symmetry": "Ag", "relative_intensity": null, "raman_active": true, "kinetic_energy": "S 97%", "motion": "stretches B–S symmetrically"}, {"frequency_cm-1": 450, "symmetry": "B2g", "relative_intensity": null, "raman_active": true, "kinetic_energy": "S 96%", "motion": "stretches B–S symmetrically"}, {"frequency_cm-1": 482, "symmetry": "B3u (∥ a)", "relative_intensity": 0, "raman_active": false, "kinetic_energy": "B 87%", "motion": "bends BS₃ groups"}, {"frequency_cm-1": 484, "symmetry": "Ag", "relative_intensity": null, "raman_active": true, "kinetic_energy": "B 88%", "motion": "bends BS₃ groups"}, {"frequency_cm-1": 486, "symmetry": "B2g", "relative_intensity": null, "raman_active": true, "kinetic_energy": "B 88%", "motion": "bends BS₃ groups"}, {"frequency_cm-1": 489, "symmetry": "B1u (∥ c)", "relative_intensity": 0, "raman_active": false, "kinetic_energy": "B 86%", "motion": "bends BS₃ groups"}, {"frequency_cm-1": 809, "symmetry": "B3g", "relative_intensity": null, "raman_active": true, "kinetic_energy": "B 83%, S 17%", "motion": "stretches B–S antisymmetrically"}, {"frequency_cm-1": 813, "symmetry": "B2u (∥ b)", "relative_intensity": 100, "raman_active": false, "kinetic_energy": "B 83%, S 16%", "motion": "stretches B–S antisymmetrically"}, {"frequency_cm-1": 819, "symmetry": "Ag", "relative_intensity": null, "raman_active": true, "kinetic_energy": "B 85%", "motion": "stretches B–S antisymmetrically"}, {"frequency_cm-1": 822, "symmetry": "Au", "relative_intensity": null, "raman_active": false, "kinetic_energy": "B 83%, S 16%", "motion": "stretches B–S antisymmetrically"}, {"frequency_cm-1": 827, "symmetry": "B2g", "relative_intensity": null, "raman_active": true, "kinetic_energy": "B 85%", "motion": "stretches B–S antisymmetrically"}, {"frequency_cm-1": 838, "symmetry": "B1u (∥ c)", "relative_intensity": 44, "raman_active": false, "kinetic_energy": "B 84%", "motion": "stretches B–S antisymmetrically"}, {"frequency_cm-1": 842, "symmetry": "B3u (∥ a)", "relative_intensity": 62, "raman_active": false, "kinetic_energy": "B 83%, S 15%", "motion": "stretches B–S antisymmetrically"}, {"frequency_cm-1": 844, "symmetry": "B1g", "relative_intensity": null, "raman_active": true, "kinetic_energy": "B 83%, S 17%", "motion": "stretches B–S antisymmetrically"}]}}, "ground_state": {"method": "r²SCAN", "program": "dft", "energy_above_hull_meV_per_atom": 0, "magnetic_order": "none"}, "notes_on_the_results": {"notes": ["No line or strength counts as a value, since the structure is unstable.", "The Born charges, as means over directions and each element's atoms, are 1.13 for Li, 2.49 for Sr, 1.48 for B and −1.70 for S. A line's dipole needn't follow from the mean Born charges, since their principal values run from 0.75 to 1.52 for Li, from −0.27 to 2.40 for B and from −2.46 to −1.14 for S.", "An imaginary frequency means that in r²SCAN the crystal would distort along that vibration. Moving the atoms along the vibration at 65i cm⁻¹ would lower the space group to Pna2_1."]}, "run_times": {"this_property": ["r²SCAN DFPT Γ-point phonons, permittivity and Born charges with their ground state (24 atoms, 36 k-points, further k-points of its own for the field's response): 6.0 min on 4 vCPUs (Intel Xeon Platinum 8488C)."]}}